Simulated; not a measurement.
{"formula": "CuGeO3", "space_group": "Pbam", "property": "relaxed structure and formation energy", "method": {"name": "r²SCAN", "program": "dft", "known_error": "On oxides and halides in our tests, it missed measured formation enthalpies by 0.07 eV per atom and volumes by 1% on average. Its competing phases and elements may have used any of our builds. Put on one zero, their energies agreed within 0.13 meV per atom in nine of ten, but about one magnetic run in fifty ended in another state."}, "notes": ["A learned potential took the relaxation's first steps, and DFT finished it. No distortion of lower symmetry was looked for, except any that an order of spins or orbitals brings, so the crystal may be unstable against one.", "The hull is built from a list of measured and predicted phases of these elements, in the same method. Most of those were relaxed by a learned potential and then loosely by DFT, which in a few left the potential's cell as it was.", "In our tests the cohesive energies of 22 transition metals missed by 0.4 eV per atom on average, and a compound carries its elements' errors in proportion.", "A label such as Cu1 counts that element's sites, in the structure's order.", "A crystal with this formula and space group has been made, but this one began from another, predicted structure, and needn't have the same arrangement of atoms.", "The formation energy is relative to fcc Cu, diamond Ge and O₂ molecules.", "Its gap is called direct or indirect in the zone of the magnetic cell, which is twice as large as the crystal's primitive cell and folds its bands.", "r²SCAN can choose the wrong magnetic order, or give one to a crystal that really has none."], "caution": "Some of these results are doubtful; see the notes after them.", "values": {"formation_energy_eV_per_atom": -1.366, "energy_above_hull_meV_per_atom": 33, "cohesive_energy_eV_per_atom": 4.63, "band_gap_eV": 1.64, "gap_is_direct": false, "least_direct_gap_eV": 1.66, "density_g_per_cm3": 5.08, "volume_Å3_per_atom": 12.03, "magnetic_order": "antiferromagnetic", "kind_of_order_is_decided_in_this_method": true, "net_moment_μB_per_formula_unit": 0.0, "dimensions_of_bonding": 3, "is_polar": false, "nearest_neighbours_Å": {"Ge–O": 1.74, "Cu–O": 1.93}, "neighbours": {"Cu1": "6 O (2 at 1.93, 2 at 1.94 and 2 at 2.76 Å) [CuO₄ square, angles 82 to 97°]", "Cu2": "4 O at 1.93 Å [CuO₄ square, angles 82 to 98°]", "Ge1 and Ge2": "4 O at 1.74 to 1.77 Å [GeO₄ tetrahedron, angles 104 to 116°]", "O1, O2, O3 and O4": "1 Ge at 1.74 to 1.76 Å and 2 Cu at 1.93 to 1.94 Å", "O5": "2 Ge at 1.77 Å (122° apart) and 1 Cu at 2.76 Å"}, "shortest_distances_of_other_pairs_Å": {"Cu–Cu": 2.88, "Cu–Ge": 3.06, "Ge–Ge": 3.09}, "lowest_mixture_of_other_formulas": [{"formula": "GeO2", "space_group": "P4_2/mnm", "share_of_atoms": 0.6, "formation_energy_eV_per_atom": -1.818, "structure_is_from": "the Materials Project"}, {"formula": "CuO", "space_group": "C2/c", "share_of_atoms": 0.4, "formation_energy_eV_per_atom": -0.771, "structure_is_from": "the Materials Project"}], "energy_above_that_mixture_meV_per_atom": 33}, "measured": ["Measured on CuGeO3 (orthorhombic chain germanate, Pmma): band gap 3.5 eV (optical absorption).", "Measured on Cu6Ge6O18 (dehydrated dioptase type, R-3): band gap 3.47 eV (powder, 300 K, UV-VIS reflectance).", "Measured on CuGeO3 (Pmma): density 5.11 g/cm³.", "Measured on CuGeO3 (Pmma): volume 11.95 Å³/atom (diffraction)."], "structure": {"cell": {"a": 8.224, "b": 10.103, "c": 5.793}, "sites": [["Cu", "4e", 0, 0, 0.2482], ["Cu", "4f", 0, 0.5, 0.2489], ["Ge", "4g", 0.1515, 0.2635, 0], ["Ge", "4h", 0.2372, 0.7055, 0.5], ["O", "4g", 0.0153, 0.6271, 0], ["O", "4g", 0.1057, 0.095, 0], ["O", "4h", 0.0537, 0.618, 0.5], ["O", "4h", 0.0942, 0.0993, 0.5], ["O", "8i", 0.2389, 0.8078, 0.2519]], "relaxed_in": "r²SCAN", "before_relaxation": {"source": "a calculated one from the Open Quantum Materials Database", "space_group": "Pbam", "cell": {"a": 8.037, "b": 10.006, "c": 5.846}, "sites": [["Cu", "4e", 0, 0, 0.2472], ["Cu", "4f", 0, 0.5, 0.2481], ["Ge", "4g", 0.1554, 0.2647, 0], ["Ge", "4h", 0.2365, 0.7112, 0.5], ["O", "4g", 0.0219, 0.6266, 0], ["O", "4g", 0.1081, 0.0938, 0], ["O", "4h", 0.0478, 0.6186, 0.5], ["O", "4h", 0.0916, 0.0999, 0.5], ["O", "8i", 0.2346, 0.8153, 0.2517]]}}, "notes_on_the_results": {"notes": ["Through its 6 O, Cu1 shares edges with 2 Cu, and corners with 8 Ge. Through its 4 O, Cu2 shares edges with 2 Cu, and corners with 4 Ge. Through its 4 O, each Ge shares corners with 6 Cu and 2 Ge (Ge–O–Ge 122°).", "Another structure of this formula, a measured one (COD 1539510) in space group Pmma, lies 4 meV per atom above the crystal, which counts as a tie, and has nearly the same volume.", "In rougher runs, whose k-points may differ, another magnetic order lies only 2.6 meV per Cu above the one that is given, and has a gap in r²SCAN that is about 0.3 eV narrower.", "Without a U, the gap in r²SCAN of a compound with moments on an open d shell can be several times too narrow."]}, "run_times": {"relaxation_and_ground_state": ["The learned potential PET-MAD, first guess at the structure, which DFT may not use (40 atoms): 10 s on 4 vCPUs (AMD EPYC).", "r²SCAN single point, 32 runs (spin-polarised): from 14 s (80 atoms, 9 k-points, light settings) to 2.3 min (40 atoms, 96 k-points) on 16 vCPUs, summing to 20 min.", "r²SCAN single point, 34 runs (40 atoms, light settings): from 23 s (12 k-points) to 55 s (12 k-points, spin-polarised) on 4 vCPUs (Intel Xeon), summing to 28 min.", "r²SCAN relaxation, 4 runs (spin-polarised): from 31 s (80 atoms, 12 k-points, 5 steps) to 85 s (40 atoms, 24 k-points, 8 steps) on 16 vCPUs (Intel Xeon), summing to 3.8 min.", "r²SCAN single point with band energies, 2 runs (80 atoms, 48 k-points, spin-polarised): 2.1 min (bands at 26 k-points) and 6.3 min (bands at 49 k-points) on 16 vCPUs (Intel Xeon).", "Together these used 10 vCPU-hours."]}}